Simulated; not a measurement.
{"formula": "C12H12Br2CdN2", "space_group": "C2/c", "property": "band gap", "method": {"name": "HSE06, without phonons or spin–orbit coupling, but for the values that name the coupling", "program": "dft", "known_error": "In our tests on 150 semiconductors to which it gave 1 to 4 eV, HSE06 missed the measured gap by 0.3 eV on average, and was up to about 1 eV too narrow in ionic ones."}, "notes": ["Coordinates of k are in the reciprocal axes of the conventional cell."], "values": {"band_gap_eV": 3.46, "gap_type": "direct", "valence_top_at": "zone-boundary point k = (1, 0, 0)", "conduction_bottom_at": "zone-boundary point k = (1, 0, 0)", "least_direct_gap_eV": 3.46, "band_gap_with_spin_orbit_eV": 3.42}, "structure": {"cell": {"a": 19.199, "b": 9.57, "c": 7.3, "beta": 103.14}, "sites": [["N", "8f", 0.0632, 0.2157, 0.38], ["H", "8f", 0.0484, 0.1334, 0.837], ["H", "8f", 0.146, 0.3256, 0.5443], ["H", "8f", 0.1647, 0.1219, 0.0545], ["H", "8f", 0.2404, 0.0733, 0.8323], ["H", "8f", 0.2425, 0.2755, 0.2885], ["H", "8f", 0.2196, 0.4428, 0.3594], ["Cd", "4e", 0, 0.4162, 0.25], ["C", "8f", 0.0349, 0.0916, 0.3183], ["C", "8f", 0.0709, 0.032, 0.882], ["C", "8f", 0.1271, 0.2214, 0.4991], ["C", "8f", 0.1371, 0.0253, 0.0051], ["C", "8f", 0.1678, 0.1038, 0.5645], ["C", "8f", 0.24, 0.1159, 0.6932], ["Br", "8f", 0.0876, 0.4041, 0.9765]], "relaxed_in": "r²SCAN+rVV10", "starting_structure": "a measured one from the Crystallography Open Database"}, "ground_state": {"method": "r²SCAN+rVV10", "program": "dft", "energy_above_hull_meV_per_atom": 150, "band_gap_eV": 2.8, "magnetic_order": "none"}, "notes_on_the_results": {"notes": ["The gap with spin–orbit coupling is HSE06's, less the 0.04 eV that the coupling takes from the gap in r²SCAN on this structure."]}, "run_times": {"this_property": ["HSE06 single point with band energies (58 atoms, 16 k-points, bands at 3 k-points): 29 s on 32 vCPUs (AMD EPYC).", "r²SCAN single point, 2 runs (58 atoms): 9 s (16 k-points) and 16 s (60 k-points) on 16 vCPUs (AMD EPYC).", "r²SCAN single point with band energies, 2 runs (58 atoms, 16 k-points): 9 s (bands at 5 k-points) and 22 s (bands at 47 k-points) on 16 vCPUs (AMD EPYC).", "r²SCAN+SOC single point with band energies (58 atoms, 16 k-points, with a search for the band edges over many further k-points): 32 s on 16 vCPUs (AMD EPYC).", "Together these used 39 vCPU-minutes.", "Of these, the runs added for a study of the band edges with spin–orbit coupling (methods run: r²SCAN, r²SCAN+SOC) used 23 vCPU-minutes.", "A calculation may also rest on runs that weren't added for it."]}}